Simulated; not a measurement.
{"formula": "EuCrF5", "space_group": "P2_1/c", "property": "relaxed structure and formation energy", "method": {"name": "r²SCAN+U (U = 1 eV on Cr)", "program": "dft", "known_error": "On oxides and halides with a U in our tests, it missed measured formation enthalpies by 0.03 eV per atom and volumes by 1% on average. Its competing phases and elements may have used any of our builds. Put on one zero, their energies agreed within 0.13 meV per atom in nine of ten, but about one magnetic run in fifty ended in another state."}, "notes": ["A learned potential took the relaxation's first steps, and DFT finished it. No distortion of lower symmetry was looked for, except any that an order of spins or orbitals brings, so the crystal may be unstable against one.", "The hull is built from a list of measured and predicted phases of these elements, in the same method. Most of those were relaxed by a learned potential and then loosely by DFT, which in a few left the potential's cell as it was.", "The energies of the metals with a U, and of O₂, F₂ and Cl₂, each have a shift that is fitted to measured formation enthalpies.", "In our tests on fluorides of Cr and Co, the method favoured the metal's higher valence by about 0.2 eV per metal atom, which bears on the energy above the hull.", "The states at the Fermi level are averaged over about 0.1 eV.", "A label such as F1 counts that element's sites, in the structure's order.", "The formation energy is relative to distorted bcc Eu (antiferromagnetic in r²SCAN), Cr's fitted energy and F₂'s fitted energy.", "r²SCAN can make the volume of a compound of divalent Eu 5% too small.", "r²SCAN+U can choose the wrong magnetic order, or give one to a crystal that really has none."], "caution": "Some of these results are doubtful; see the notes after them.", "values": {"formation_energy_eV_per_atom": -3.534, "energy_above_hull_meV_per_atom": 33, "band_gap_eV": 0.0, "states_at_fermi_level_per_eV_per_atom": 0.68, "unenhanced_sommerfeld_coefficient_mJ_per_K2_per_mol_of_atoms": 1.61, "density_g_per_cm3": 4.64, "volume_Å3_per_atom": 15.28, "magnetic_order": "ferromagnetic", "kind_of_order_is_decided_in_this_method": false, "net_moment_μB_per_formula_unit": 10.0, "dimensions_of_bonding": 3, "is_polar": false, "nearest_neighbours_Å": {"Cr–F": 1.9, "Eu–F": 2.31}, "neighbours": {"Eu": "7 F at 2.31 to 2.52 Å", "Cr": "6 F at 1.90 to 2.04 Å [CrF₆ octahedron, angles 84 to 96°]", "F1 and F2": "1 Cr at 1.96 to 1.98 Å and 2 Eu at 2.40 to 2.47 Å", "F3": "2 Cr at 2.03 and 2.04 Å (153° apart) and 1 Eu at 2.52 Å", "F4 and F5": "1 Cr at 1.90 Å and 1 Eu at 2.31 to 2.32 Å"}, "shortest_distances_of_other_pairs_Å": {"Eu–Cr": 3.56, "Cr–Cr": 3.95, "Eu–Eu": 3.98}, "lowest_mixture_of_other_formulas": [{"formula": "CrF3", "space_group": "R-3c", "share_of_atoms": 0.495, "formation_energy_eV_per_atom": -3.044, "structure_is_from": "the Materials Project"}, {"formula": "Eu5F12", "space_group": "I4/m", "share_of_atoms": 0.486, "formation_energy_eV_per_atom": -4.238, "structure_is_from": "our own calculations"}, {"formula": "Cr", "share_of_atoms": 0.019}], "energy_above_that_mixture_meV_per_atom": 33}, "structure": {"cell": {"a": 5.526, "b": 10.444, "c": 7.906, "beta": 110.37}, "sites": [["Eu", "4e", 0.0342, 0.0215, 0.2577], ["Cr", "4e", 0.3787, 0.2453, 0.596], ["F", "4e", 0.085, 0.1259, 0.5478], ["F", "4e", 0.1407, 0.1111, 0.0053], ["F", "4e", 0.3437, 0.2077, 0.3363], ["F", "4e", 0.3339, 0.6439, 0.3597], ["F", "4e", 0.4064, 0.5999, 0.8181]], "relaxed_in": "r²SCAN+U (U = 1 eV on Cr)", "before_relaxation": {"source": "a guess, made by putting other elements into another crystal's structure, and relaxing or resizing it with learned potentials", "space_group": "P2_1/c", "cell": {"a": 5.589, "b": 10.424, "c": 7.901, "beta": 110.23}, "sites": [["Eu", "4e", 0.0352, 0.023, 0.2573], ["Cr", "4e", 0.3827, 0.2475, 0.5956], ["F", "4e", 0.1062, 0.121, 0.5541], ["F", "4e", 0.1344, 0.1139, 0.0035], ["F", "4e", 0.3402, 0.2069, 0.3347], ["F", "4e", 0.3454, 0.6334, 0.3604], ["F", "4e", 0.3884, 0.6076, 0.8209]]}}, "notes_on_the_results": {"notes": ["Through its 7 F, Eu shares edges with 2 Eu and 2 Cr, and corners with 4 Cr. Through its 6 F, Cr shares edges with 2 Eu, and corners with 4 Eu and 2 Cr (Cr–F–Cr 153°).", "Another structure of this formula, one built by analogy with a form of CaCrF₅, in space group C2/c, lies 1 meV per atom below the crystal, which counts as a tie, and its volume is about 2% larger.", "The lowest calculated mixture of competing phases rests on the fitted energy of Cr, with which that metal's compounds are usually off by 0.1 eV for each of its atoms, and seldom by over 0.3. Alloys and other metal-rich compounds of Cr are left out in r²SCAN+U, and one of them might lower the mixture.", "The magnetic order is undecided, since the lowest states are too close to rank with confidence.", "Occupations of the d shells' natural orbitals, out of 1 for each spin, with U = 1 eV on Cr: Cr, majority 0.98 × 3, 0.46, 0.23 and minority 0.18, 0.13, 0.07, 0.06 × 2.", "The electrons with a U may settle in several states, and this is the lowest that a search found in this cell.", "Any gap is under 0.05 eV, as the valence and conduction bands touch or nearly do. r²SCAN puts europium's filled 4f states too high, which often closes a gap, and then makes its magnetic order unreliable. In that functional the crystal's electrons nearly fill whole bands, so the real one may well be a semiconductor."]}, "run_times": {"relaxation_and_ground_state": ["The learned potential PET-OMat, first guess at the structure, which DFT may not use (28 atoms): 15 s on 4 vCPUs (AMD EPYC).", "r²SCAN+U single point, 61 runs (spin-polarised): from 18 s (28 atoms, 24 k-points) to 6.1 min (28 atoms, 240 k-points) on 16 vCPUs, summing to 60 min.", "r²SCAN+U single point, 2 runs (28 atoms, 12 k-points, spin-polarised, light settings): 31 to 52 s each on 4 vCPUs (Intel Xeon).", "r²SCAN+U search for the lowest filling of the orbitals, 2 runs (28 atoms, 6 k-points, spin-polarised, light settings): 78 s to 4.7 min each on 4 vCPUs (Intel Xeon).", "r²SCAN+U relaxation (28 atoms, 90 k-points, spin-polarised, 6 steps): 98 s on 16 vCPUs (Intel Xeon).", "r²SCAN+U single point with band energies, 2 runs (28 atoms, 240 k-points, spin-polarised): 1.8 min (bands at 20 k-points) and 3.9 min (bands at 193 k-points) on 16 vCPUs (Intel Xeon).", "Together these used 19 vCPU-hours."]}}